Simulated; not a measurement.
{"formula": "ZrMn3Pt12", "space_group": "P4/mmm", "property": "electric field gradients and quadrupole couplings", "method": {"name": "r²SCAN", "program": "dft", "known_error": "These runs use the DFT code's usual PAW data, as the ground state did."}, "notes": ["The gradients are for atoms at rest. Vzz is the tensor's principal value of largest size. A coupling is the size of eQVzz/h, for the isotope's tabulated quadrupole moment Q (Stone, IAEA, INDC(NDS)-0833, 2021). A site's number counts its element's sites in the structure's order.", "Spin–orbit coupling is left out, which can move the gradients at and beside Pt. In our tests it moved some heavy elements' by next to nothing, and Bi's in Bi₂Se₃ by over half.", "The gradients are those of the magnetic state, whose order, uneven filling of the orbitals or slight distortion can give a site a gradient or an asymmetry that the structure's symmetry forbids. Where it makes a site's atoms differ, the largest is given. An NQR line leaves out the hyperfine field of that order, which would split it.", "The remaining notes are on the crystal's structure and ground state.", "r²SCAN can give a metal moments that are too large, or that the real one lacks, and can choose the wrong order."], "caution": "Some of these results are doubtful; see the notes after them.", "values": {"sites": {"Zr": {"Vzz_1e21_V_per_m2": -0.66, "asymmetry": 0.0, "isotope": "91Zr", "quadrupole_coupling_size_MHz": 2.79, "highest_NQR_line_MHz": 0.837}, "Mn1": {"Vzz_1e21_V_per_m2": -0.12, "asymmetry": 0.0, "isotope": "55Mn", "quadrupole_coupling_size_MHz": 0.948, "highest_NQR_line_MHz": 0.284}, "Mn2": {"Vzz_1e21_V_per_m2": 0.15, "asymmetry": 0.0, "isotope": "55Mn", "quadrupole_coupling_size_MHz": 1.19, "highest_NQR_line_MHz": 0.357}, "Pt1": {"Vzz_1e21_V_per_m2": -11.9, "asymmetry": 0.0, "Vzz_axis": "along c"}, "Pt2": {"Vzz_1e21_V_per_m2": -1.75, "asymmetry": 0.0, "Vzz_axis": "along c"}, "Pt3": {"Vzz_1e21_V_per_m2": -2.19, "asymmetry": 0.0, "Vzz_axis": "along c"}, "Pt4": {"Vzz_1e21_V_per_m2": -5.52, "asymmetry": 0.1, "Vzz_axis": "at right angles to c"}, "Pt5": {"Vzz_1e21_V_per_m2": -3.1, "asymmetry": 0.18, "Vzz_axis": "at right angles to c"}}}, "structure": {"cell": {"a": 3.946, "c": 15.72}, "sites": [["Zr", "1a", 0, 0, 0], ["Mn", "1b", 0, 0, 0.5], ["Mn", "2g", 0, 0, 0.2555], ["Pt", "1c", 0.5, 0.5, 0], ["Pt", "1d", 0.5, 0.5, 0.5], ["Pt", "2h", 0.5, 0.5, 0.2531], ["Pt", "4i", 0, 0.5, 0.129], ["Pt", "4i", 0, 0.5, 0.3771]], "relaxed_in": "r²SCAN", "starting_structure": "a guess, made by putting other elements into another crystal's structure, and relaxing or resizing it with learned potentials"}, "ground_state": {"method": "r²SCAN", "program": "dft", "energy_above_hull_meV_per_atom": 5, "magnetic_order": "ferromagnetic"}, "notes_on_the_results": {"notes": ["By Löwdin's projections in the DFT code, Pt1's d orbitals hold 8.96 electrons, and dxy + dx²−y² − (dxz + dyz)/2 − dz² is 0.00, with z along the axis of Vzz; Pt4's d orbitals hold 8.99 electrons, and dxy + dx²−y² − (dxz + dyz)/2 − dz² is +0.05, with z along the axis of Vzz; Pt5's d orbitals hold 9.02 electrons, and dxy + dx²−y² − (dxz + dyz)/2 − dz² is +0.09, with z along the axis of Vzz. These counts move charge from anions to cations, so they compare only between sites with like neighbours, and to about 0.03 electron. A positive imbalance makes Vzz more positive, but uneven p orbitals, which aren't counted, often outweigh it.", "The gradient at Pt1, Pt2, Pt3, Pt4 and Pt5 is what is left of large parts that cancel.", "At Zr, Mn1 and Mn2, a coarser mesh of k-points may change the gradient by up to a quarter, or by 0.04 × 10²¹ V/m² where it is small.", "We haven't compared a gradient at Pt1, Pt2, Pt3, Pt4 and Pt5 with measurement, so the known error doesn't cover it."]}, "run_times": {"this_property": ["r²SCAN single point with electric field gradients (16 atoms, 768 k-points, spin-polarised): 94 s on 16 vCPUs (Intel Xeon).", "r²SCAN single point with electric field gradients on a coarser k-mesh as a check (16 atoms, 392 k-points, spin-polarised): 2.7 min on 4 vCPUs (Intel Xeon).", "r²SCAN single point (16 atoms, 1,152 k-points, spin-polarised): 2.5 min on 16 vCPUs (Intel Xeon).", "Together these used 76 vCPU-minutes."]}}